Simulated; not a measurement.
{"formula": "Ti3RhGe2", "space_group": "Immm", "property": "Bader charges", "method": {"name": "r²SCAN, with Bader's analysis of the density", "program": "our DFT code", "known_error": "In our tests on over 100 crystals, our DFT code's and VASP's mean charges of an element differed by 0.01 e in the median, and by about 0.3 e at most, in perchlorates, where our DFT code's match a calculation with all the electrons."}, "notes": ["Sites are numbered by element in the order of the structure's list, and are given only where an element's atoms differ by 0.05 e or more.", "A Bader charge is not an oxidation state: in a salt it's usually smaller, and in an alloy it also counts how the atoms share the space.", "Our own script averages the atoms' charges, and gives any maximum of the density on a bond between two like atoms of a non-metal or metalloid to those atoms.", "Electrons between the atoms, as in an electride, count as an atom's unless the density has a maximum there."], "structure": {"cell": {"a": 3.53, "b": 3.86, "c": 13.81}, "sites": [["Ti", "2a", 0, 0, 0], ["Ti", "4j", 0.5, 0, 0.1734], ["Rh", "2c", 0.5, 0.5, 0], ["Ge", "4j", 0.5, 0, 0.3618]], "relaxed_in": "r²SCAN", "starting_structure": "a calculated one from the Alexandria database"}, "values": {"mean_charges_e": {"Ti": 1.31, "Rh": -1.31, "Ge": -1.31}, "charges_of_unlike_sites_e": {"Ti1": 1.37, "Ti2": 1.28}, "mean_basin_volumes_Å3": {"Ti": 10.9, "Rh": 19.3, "Ge": 21.1}}, "ground_state": {"method": "r²SCAN", "program": "our DFT code", "energy_above_hull_meV_per_atom": 36, "magnetic_order": "none"}, "run_times": {"this_property": ["Our DFT code, r²SCAN single point with Bader charges (6 atoms, 1,125 k-points): 30 s on 4 vCPUs (AMD EPYC)."]}}